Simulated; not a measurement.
{"formula": "Sc4NiRu2Zn", "space_group": "R-3m", "property": "Bader charges", "method": {"name": "r²SCAN, with Bader's analysis of the density", "program": "our DFT code", "known_error": "In our tests on over 100 crystals, our DFT code's and VASP's mean charges of an element differed by 0.01 e in the median, and by about 0.3 e at most, in perchlorates, where our DFT code's match a calculation with all the electrons."}, "notes": ["A Bader charge is not an oxidation state: in a salt it's usually smaller, and in an alloy it also counts how the atoms share the space.", "Our own script averages the atoms' charges, and gives any maximum of the density on a bond between two like atoms of a non-metal or metalloid to those atoms.", "Electrons between the atoms, as in an electride, count as an atom's unless the density has a maximum there."], "structure": {"cell": {"a": 4.535, "c": 22.279}, "sites": [["Sc", "6c", 0, 0, 0.1219], ["Sc", "6c", 0, 0, 0.3727], ["Ni", "3a", 0, 0, 0], ["Ru", "6c", 0, 0, 0.2496], ["Zn", "3b", 0, 0, 0.5]], "relaxed_in": "r²SCAN", "starting_structure": "a calculated one from the Alexandria database"}, "values": {"mean_charges_e": {"Sc": 1.48, "Ni": -1.23, "Ru": -1.93, "Zn": -0.82}, "mean_basin_volumes_Å3": {"Sc": 10.6, "Ni": 19.1, "Ru": 25.9, "Zn": 18.8}}, "ground_state": {"method": "r²SCAN", "program": "our DFT code", "energy_above_hull_meV_per_atom": 26, "magnetic_order": "none"}, "run_times": {"this_property": ["Our DFT code, r²SCAN single point with Bader charges (8 atoms, 864 k-points): 26 s on 4 vCPUs (AMD EPYC)."]}}